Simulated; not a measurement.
{"formula": "Ca2CoIr", "space_group": "R3m", "property": "altermagnetism and spin splitting", "method": {"name": "r²SCAN+rVV10", "program": "dft", "known_error": "Its classing of a given order agreed with a second analysis for all 137 antiferromagnets in our tests, so it is as sure as the calculated order and structure."}, "notes": ["The values leave out spin–orbit coupling.", "The remaining notes are on the crystal's structure and ground state.", "r²SCAN puts the magnetic metals Cr, Fe and Co too low in energy beside many of their compounds, so one that has been made can seem unstable, most of all where that element is among its competing phases.", "r²SCAN+rVV10 can give a metal moments that are too large, or that the real one lacks, and can choose the wrong order."], "caution": "The crystal's structure or ground state is in some doubt; see the notes after the results.", "values": {"is_altermagnet": false, "largest_spin_moment_within_a_sphere_μB": 1.57}, "structure": {"cell": {"a": 4.059, "c": 22.262}, "sites": [["Ca", "3a", 0, 0, 0], ["Ca", "3a", 0, 0, 0.1726], ["Co", "3a", 0, 0, 0.4192], ["Ir", "3a", 0, 0, 0.7534]], "relaxed_in": "r²SCAN+rVV10", "starting_structure": "a calculated one from the Alexandria database"}, "ground_state": {"method": "r²SCAN+rVV10", "program": "dft", "energy_above_hull_meV_per_atom": 79, "magnetic_order": "antiferromagnetic"}, "notes_on_the_results": {"notes": ["In the calculated order, spins are parallel out to 7.03 Å, and opposed in half of the Co–Co pairs at 7.78 Å and in none at 8.12 Å. The real crystal's pattern can be another.", "It isn't an altermagnet, since a translation takes one spin's atoms to the other's, which makes the two spins' bands the same at every k-point. None of the orders that were searched is one.", "The remaining notes are on the crystal's structure and ground state.", "In its magnetic order, a distortion shifts atoms by up to 0.06 Å, which is averaged out in the structure that is given."]}}